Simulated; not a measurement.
{"formula": "C13H14BrNO", "space_group": "P2_1", "property": "Bader charges", "method": {"name": "r²SCAN+rVV10, with Bader's analysis of the density", "program": "our DFT code", "known_error": "In our tests on over 100 crystals, our DFT code's and VASP's mean charges of an element differed by 0.01 e in the median, and by about 0.3 e at most, in perchlorates, where our DFT code's match a calculation with all the electrons."}, "notes": ["Sites are numbered by element in the order of the structure's list, and are given only where an element's atoms differ by 0.05 e or more.", "A Bader charge is not an oxidation state: in a salt it's usually smaller, and in an alloy it also counts how the atoms share the space.", "Our own script averages the atoms' charges, and gives any maximum of the density on a bond between two like atoms of a non-metal or metalloid to those atoms.", "The remaining notes are on the crystal's structure and ground state.", "In a crystal of molecules, the gap in r²SCAN+rVV10 was typically 35 to 45% narrower than by G₀W₀ in our tests."], "values": {"mean_charges_e": {"C": 0.15, "H": 0.05, "O": -1.25, "N": -1.3, "Br": -0.08}, "charges_of_unlike_sites_e": {"C1": 0.35, "C2": 0.03, "C3": -0.11, "C4": 0.04, "C5": 0.32, "C6": 1.49, "C7": -0.01, "C8": 0.01, "C9": -0.02, "C10": 0.05, "C11": -0.02, "C12": -0.09, "C13": -0.08, "H1": 0.08, "H2": 0.05, "H3": 0.07, "H4": 0.05, "H5": 0.05, "H6": 0.02, "H7": 0.01, "H8": 0.06, "H9": 0.02, "H10": 0.04, "H11": 0.04, "H12": 0.01, "H13": 0.09, "H14": 0.05}, "mean_basin_volumes_Å3": {"C": 9.5, "H": 6.6, "O": 18.7, "N": 12.0, "Br": 34.8}}, "structure": {"cell": {"a": 8.164, "b": 6.92, "c": 10.539, "beta": 102.47}, "sites": [["C", "2a", 0.0285, -0.0007, 0.1876], ["C", "2a", 0.0693, 0.4821, 0.0413], ["C", "2a", 0.0939, 0.9924, 0.942], ["C", "2a", 0.1077, 0.4863, 0.9182], ["C", "2a", 0.1102, 0.5, 0.6157], ["C", "2a", 0.1922, 0.0262, 0.393], ["C", "2a", 0.1932, 0.0102, 0.1697], ["C", "2a", 0.2288, 0.0076, 0.0474], ["C", "2a", 0.2887, 0.4807, 0.9101], ["C", "2a", 0.3123, 0.0308, 0.2988], ["C", "2a", 0.4051, 0.2255, 0.3127], ["C", "2a", 0.4368, 0.869, 0.3355], ["C", "2a", 0.4528, 0.7137, 0.2653], ["H", "2a", 0.0617, 0.5298, 0.513], ["H", "2a", 0.171, 0.47, 0.1257], ["H", "2a", 0.1682, 0.3572, 0.6259], ["H", "2a", 0.2024, 0.6099, 0.6559], ["H", "2a", 0.3133, 0.3783, 0.838], ["H", "2a", 0.3179, 0.3459, 0.3101], ["H", "2a", 0.3656, 0.4393, 1.0043], ["H", "2a", 0.3565, 0.0175, 0.0342], ["H", "2a", 0.331, 0.6232, 0.8851], ["H", "2a", 0.3737, 0.6916, 0.1697], ["H", "2a", 0.4972, 0.2312, 0.4045], ["H", "2a", 0.4712, 0.2436, 0.2338], ["H", "2a", 0.452, 0.1071, 0.6972], ["H", "2a", 0.5197, 0.8883, 0.4303], ["O", "2a", 0.2331, 0.0377, 0.5113], ["N", "2a", 0.0316, 0.0076, 0.3217], ["Br", "2a", 0.1326, 0.9899, 0.7704]], "relaxed_in": "r²SCAN+rVV10", "starting_structure": "a measured one from the Crystallography Open Database"}, "ground_state": {"method": "r²SCAN+rVV10", "program": "our DFT code", "energy_above_hull_meV_per_atom": 210, "magnetic_order": "none"}, "notes_on_the_results": {"notes": ["The basins leave out 3% of the cell, where the density is under 0.001 electrons per bohr³.", "The remaining notes are on the crystal's structure and ground state.", "Its volume ends 8% smaller than in the measured structure from which it began. The calculation leaves out thermal and zero-point expansion."]}, "run_times": {"this_property": ["Our DFT code, r²SCAN+rVV10 single point with Bader charges (60 atoms, 72 k-points): 34 s on 16 vCPUs (AMD EPYC)."]}}